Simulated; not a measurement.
{"material": "amorphous As₄₀Te₃₃Se₂₇", "nominal_atomic_percent": {"As": 40.0, "Se": 27.0, "Te": 33.0}, "how_its_cells_were_made": "A learned potential (a NEP) cooled 6 melts of about 100 atoms (starting temperature 1200 K) at 0.7 K/ps, under 0.3 GPa, and another, PET-MAD, annealed them. VASP, in r²SCAN+rVV10 without spin, then relaxed each glass's atoms and volume at 0 K. The melts were cooled under a load, which was chosen to bring six trial glasses near their measured densities. So fast a quench leaves more disorder than a real glass has, and the composition may really crystallise or unmix.", "cell": "Number 5 of 6. One cell's values scatter about the glass's.", "atoms_in_the_cell": {"As": 40, "Se": 27, "Te": 33}, "structure": {"method": "A learned potential's quench, last relaxed in r²SCAN+rVV10 by our DFT code.", "cubic_cell_side_angstrom": 14.619, "positions_angstrom": {"As": [[6.37, 3.23, 9.06], [7.97, 13.08, 5.59], [5.35, 0.44, 6.36], [0.92, 3.18, 5.04], [2.15, 13.03, 0.52], [2.42, 11.47, 12.04], [3.18, 6.93, 10.74], [10.65, 11.25, 6.82], [5.31, 8.05, 11.57], [9.19, 2.47, 6.92], [6.72, 9.25, 14.33], [3.48, 7.61, 4.15], [3.02, 4.44, 4.71], [10.21, 10.5, 12.91], [14.06, 9.65, 2.9], [6.38, 8.76, 2.17], [10.5, 13.3, 3.78], [4.28, 1.47, 12.02], [0.52, 3.12, 2.61], [14.47, 7.6, 12.62], [11.96, 1.08, 8.08], [12.44, 2.19, 1.21], [3.92, 3.91, 11.73], [11.33, 6.93, 12.98], [5.86, 4.88, 6.79], [12.26, 13.64, 9.48], [13.48, 12.98, 13.06], [3.66, 2.92, 1.24], [8.64, 1.04, 2.2], [9.16, 6.89, 11.82], [14.2, 3.46, 9.43], [1.27, 11.24, 5.69], [11.05, 8.11, 1.91], [2.71, 11.01, 8.78], [7.05, 3.51, 14.28], [13.48, 4.05, 12.57], [9.75, 8.12, 5.28], [12.04, 7.55, 6.09], [10.94, 5.9, 7.63], [9.98, 0.16, 0.23]], "Se": [[9.3, 9.14, 11.1], [14.09, 2.2, 14.0], [14.38, 5.28, 5.4], [11.85, 2.99, 9.65], [11.39, 4.61, 13.71], [8.74, 6.68, 6.93], [3.13, 2.41, 10.06], [6.26, 14.2, 4.29], [9.75, 6.66, 3.32], [10.33, 1.11, 3.91], [0.69, 5.45, 13.39], [13.4, 7.43, 2.2], [1.38, 8.5, 10.96], [4.41, 2.79, 3.55], [3.43, 10.6, 6.52], [4.46, 8.71, 13.72], [6.01, 4.8, 10.8], [1.47, 10.95, 14.19], [3.47, 7.4, 8.4], [7.97, 10.46, 2.85], [12.78, 6.84, 11.04], [0.43, 9.04, 5.0], [14.04, 0.95, 2.51], [8.14, 13.23, 14.45], [3.77, 3.72, 6.86], [12.99, 4.22, 2.37], [8.7, 3.72, 8.96]], "Te": [[9.85, 12.61, 8.95], [14.58, 1.29, 8.0], [11.5, 10.14, 3.56], [5.56, 10.23, 10.11], [12.38, 13.02, 5.68], [4.72, 12.49, 0.86], [7.17, 10.62, 5.31], [7.29, 3.33, 5.28], [2.33, 6.33, 2.05], [12.58, 10.82, 11.81], [1.26, 12.42, 2.91], [4.45, 5.37, 0.56], [6.37, 13.15, 7.86], [8.6, 2.4, 12.46], [14.62, 5.64, 7.94], [3.57, 13.48, 9.34], [6.7, 0.99, 10.98], [8.79, 3.61, 1.6], [4.78, 12.57, 12.7], [0.23, 11.77, 8.04], [5.63, 1.38, 0.36], [11.22, 3.9, 5.96], [2.57, 0.23, 3.55], [8.79, 12.55, 12.05], [12.18, 0.25, 11.73], [5.83, 6.54, 4.45], [5.9, 8.2, 8.28], [4.07, 9.82, 2.72], [8.0, 6.93, 14.22], [0.89, 13.51, 11.36], [11.96, 9.34, 8.01], [2.77, 14.38, 6.36], [11.77, 13.23, 1.34]]}}, "density": {"method": "The volume that VASP's r²SCAN+rVV10 gave after the learned potential's quench.", "known_error": "It was about 4% under the measured density in 32 chalcogenide glasses and films.", "g_per_cm3": 4.96}, "thermal_conductivity": {"method": "Calculated by the harmonic theory of Allen and Feldman, in r²SCAN+rVV10 without spin, by our plane-wave PAW DFT code. That relaxed the cell's atoms again at its volume, to 0.003 eV/Å, and found its force constants by perturbation theory, at 300 eV and Γ. They were interpolated to 4×4×4 wavevectors, with the long-ranged forces of the Born charges. A mode's diffusivity sums its couplings to the others by the heat flux, and we gave that sum's delta function a Gaussian's standard deviation of 0.33 meV, which is four spacings of the lower half of the modes. The modes have Bose–Einstein statistics, and the structure is frozen at every temperature. Anharmonicity, the long free paths of sound waves, any electrons' heat and a film's interfaces are left out.", "known_error": "It usually reads low, and it failed its check on changes. For about 35 chalcogenide glasses and films at room temperature, it gave a median of about 0.75 of the measured value, and 0.6 to 1.15 for eight in ten. Most bulk selenides read about 0.7, as did Ge₂Sb₂Te₅, the best-measured film, while one laboratory's films and two Te-rich glasses mostly read high. It followed the changes among bulk Ge–Ga–Se glasses, but among like tellurides it did worse than assuming none. Other temperatures are unchecked, and many such glasses soften or crystallise below 600 K.", "at_300_k_w_per_m_k": 0.13, "along_x_y_and_z_at_300_k_w_per_m_k": [0.129, 0.122, 0.138], "by_temperature_w_per_m_k": {"100 K": 0.121, "150 K": 0.126, "200 K": 0.128, "250 K": 0.129, "300 K": 0.13, "400 K": 0.13, "500 K": 0.131, "600 K": 0.131}}, "dielectric_response": {"method": "Perturbation theory in r²SCAN+rVV10 by our DFT code, on one shifted k-point, with the ions' part from the harmonic modes at Γ. One soft mode can dominate that part in a cell.", "known_error": "These weren't checked against measurements, and defect levels in a quenched cell's gap can inflate them. In 99 chalcogenide cells the electronic constant was a median 6% above that of a method in VASP, and the static one 9%. In this cell, the program warned that the k-points may be too few for this response.", "electronic_dielectric_constant": 12.1, "static_dielectric_constant": 17.5, "mean_born_charges_e": {"As": 1.25, "Se": -1.36, "Te": -0.41}}, "run_times": ["r²SCAN+rVV10 relaxation, perturbation theory with a field and Allen–Feldman sums in our DFT code (100 atoms): 1,297 s on 16 vCPUs (AMD EPYC)."]}